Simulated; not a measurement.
{"formula": "La4SbP2", "space_group": "Cmcm", "property": "Mössbauer parameters", "of": {"nucleus": "121Sb"}, "method": {"name": "r²SCAN+rVV10", "program": "dft", "known_error": "In our tests its isomer shifts missed 16 measured ones by 0.5 mm/s on average, and its quadrupole couplings missed 83 measured ones of various elements, three of them Sb's, by 10% in the median."}, "notes": ["The parameters are for atoms at rest. Velocities are for the γ ray of 37.13 keV. The coupling is eQVzz, for the ground level's tabulated quadrupole moment Q of −543 mb (Stone, IAEA, INDC(NDS)-0833, 2021).", "The hyperfine field rests on the calculated magnetic order, leaves out its orbital and dipolar parts, and isn't given as a value. At Sb in Pd₂MnSb it was 15% too large (Phys. Rev. C 13, OSTI 7362589).", "The isomer shift is against InSb, from the density at the nucleus by a straight line that is fitted to the measured shifts of 16 sites. In our tests that line put InSb itself at +0.47 mm/s, and not at zero. How well it ranks similar crystals hasn't been tested.", "Spin–orbit coupling is left out, which can move the gradients at and beside Sb. In our tests it moved some heavy elements' by next to nothing, and Bi's in Bi₂Se₃ by over half.", "The gradients are those of the magnetic state, whose order, uneven filling of the orbitals or slight distortion can give a site a gradient or an asymmetry that the structure's symmetry forbids.", "Where the asymmetry is near 1, the signs and Vzz's axis say little.", "The remaining notes are on the crystal's structure and ground state.", "r²SCAN+rVV10 can give a metal moments that are too large, or that the real one lacks, and can choose the wrong order."], "caution": "The crystal's structure or ground state is in some doubt; see the notes after the results.", "values": {"sites": {"Sb": {"isomer_shift_mm_per_s": 1.17, "quadrupole_coupling_mm_per_s": 4.0, "Vzz_1e21_V_per_m2": -9.13, "asymmetry": 0.84, "Vzz_axis": "along a", "contact_hyperfine_field_T": null}}}, "structure": {"cell": {"a": 4.339, "b": 13.986, "c": 14.339}, "sites": [["La", "4a", 0, 0, 0], ["La", "4c", 0, 0.4384, 0.25], ["La", "8f", 0, 0.2677, 0.6167], ["Sb", "4c", 0, 0.1069, 0.25], ["P", "8f", 0, 0.3644, 0.0605]], "relaxed_in": "r²SCAN+rVV10", "starting_structure": "a calculated one from the Alexandria database"}, "ground_state": {"method": "r²SCAN+rVV10", "program": "dft", "energy_above_hull_meV_per_atom": 28, "magnetic_order": "ferromagnetic", "kind_of_order_is_decided_in_this_method": false}, "notes_on_the_results": {"notes": ["At Sb the calculation gives a contact hyperfine field of +2.6 T, counted as positive along the crystal's net spin moment.", "By Löwdin's projections, Sb's valence shell holds 1.55 s and 3.91 p electrons, of which the p orbital along the axis of Vzz holds 1.31 electrons, and the two across it 1.30 each on average. These counts move charge from anions to cations, so they compare only between sites with like neighbours, and to about 0.03 electron. In our tests an imbalance of under 0.2 electron followed the gradient poorly. In a few test crystals an s electron was worth about −19 mm/s of shift, and a p electron +1.", "The remaining notes are on the crystal's structure and ground state.", "The magnetic order is undecided, since a rougher run with opposed spins, which are slight within the atomic spheres, ended near or below parallel spins and wasn't followed up."]}, "run_times": {"this_property": ["r²SCAN+rVV10 single point with electric field gradients, 2 runs (14 atoms, spin-polarised): 70 s (216 k-points) and 84 s (450 k-points) on 16 vCPUs (AMD EPYC).", "r²SCAN+rVV10 single point (14 atoms, 216 k-points, spin-polarised): 91 s on 16 vCPUs (AMD EPYC).", "Together these used 65 vCPU-minutes."]}}